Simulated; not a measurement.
{"formula": "FeV(PO4)2F2", "space_group": "P-1", "property": "band gap and magnetic moments under pressure", "method": {"name": "r²SCAN+U (U = 2.5 eV on Fe and 1 eV on V), from cells of slightly less and more volume with the shape and atoms relaxed, at 0 K", "program": "dft", "known_error": "In our tests of r²SCAN on nine mostly stiff crystals without moments, the gap's dE/d ln V was on average 1.0 eV from the measured one and its dE/dP 7 meV per GPa, though a soft crystal's error per GPa can be many times that, and those tests say nothing of a magnet's slopes."}, "notes": ["The remaining notes are on the crystal's structure and ground state.", "In our tests on oxides, the gap in r²SCAN with a U missed measured ones by 0.5 eV on average, and was about as often too wide as too narrow.", "r²SCAN+U can choose the wrong magnetic order, or give one to a crystal that really has none."], "caution": "Some of these results are doubtful; see the notes after them.", "values": {"gap_slope_with_pressure_meV_per_GPa": 2.0, "gap_slope_with_log_volume_eV": -0.11, "least_direct_gap_slope_with_log_volume_eV": -1.34, "log_moment_slope_with_log_volume": 0.01, "hydrostatic_bulk_modulus_GPa": 54.3}, "structure": {"cell": {"a": 4.977, "b": 5.143, "c": 7.241, "alpha": 69.37, "beta": 70.36, "gamma": 87.84}, "sites": [["Fe", "1a", 0, 0, 0], ["V", "1h", 0.5, 0.5, 0.5], ["P", "2i", 0.1336, 0.3692, 0.2484], ["O", "2i", 0.1387, 0.1248, 0.1794], ["O", "2i", 0.1633, 0.6486, 0.5766], ["O", "2i", 0.1843, 0.6525, 0.0759], ["O", "2i", 0.3612, 0.3373, 0.3566], ["F", "2i", 0.3587, 0.1873, 0.7445]], "relaxed_in": "r²SCAN+U (U = 2.5 eV on Fe and 1 eV on V)", "starting_structure": "a calculated one from the Alexandria database"}, "ground_state": {"method": "r²SCAN+U", "program": "dft", "energy_above_hull_meV_per_atom": 41, "band_gap_eV": 1.6, "magnetic_order": "antiferromagnetic"}, "notes_on_the_results": {"notes": ["With 2% less and more volume (steps of 0.02 in ln V), and the shape and atoms relaxed, in the same magnetic order, the pressure changes by +1.16 and −1.01 GPa, which is a bulk modulus of 54.3 GPa. Each 1% of volume changes a by 0.30%, b by 0.36% and c by 0.25%, and the angles too.", "The r²SCAN+U gap changes by −1 meV when squeezed and by −5 meV when stretched, so dE/d ln V is −0.11 eV and dE/dP is 2.0 meV per GPa. The two sides differ, so that slope is rough.", "The least direct gap changes by +24 meV when squeezed and by −29 meV when stretched, so its dE/d ln V is −1.34 eV and its dE/dP is 24.6 meV per GPa.", "The integral of the spin density's size, which is 0.35 μB per atom, changes by −0.01% when squeezed and by +0.01% when stretched, so d ln m/d ln V is 0.01.", "A slope of under 1 eV in the volume is within the method's error, so even its sign is unsure."]}, "run_times": {"this_property": ["r²SCAN+U relaxation in a fixed cell, 9 runs (28 atoms, 120 k-points, spin-polarised): from 74 s (4 steps) to 2.2 min (6 steps) on 16 vCPUs (AMD EPYC), summing to 15 min.", "r²SCAN+U single point with band energies, 3 runs (28 atoms, 120 k-points, bands at 78 k-points, spin-polarised): 42 to 53 s each on 16 vCPUs (AMD EPYC), summing to 2.4 min.", "Together these used 4.6 vCPU-hours."]}}